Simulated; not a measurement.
{"formula": "Ti2Rh2SbAs", "space_group": "Pm", "property": "point defect", "of": {"defect": "P on As's site", "site": ["As", "1a", 0.2455, 0, 0.2447]}, "method": {"name": "DD-RSH-CAM supercell at one k-point, with the atoms held where r²SCAN left them after a search in PBEsol, and corrected for its size", "program": "VASP 6.6.1, with our DFT code for the band gap and the permittivities, and pydefect 0.10.1 for the correction"}, "notes": ["An electron that might trap itself beside it wasn't sought. Only the nearest neighbours are listed, so longer bonds may be left out."], "caution": "The crystal's structure or ground state is in some doubt; see the notes after the results.", "values": {"host_band_gap_eV": 1.35, "stable_charges": [0], "transition_levels": []}, "structure": {"cell": {"a": 10.365, "b": 4.228, "c": 10.377, "beta": 109.5}, "sites": [["Ti", "1a", 0, 0, 0], ["Ti", "1a", 0.242, 0, 0.7521], ["Ti", "1a", 0.4932, 0, 0.4865], ["Ti", "1a", 0.7484, 0, 0.2462], ["Ti", "1b", 0.1203, 0.5, 0.363], ["Ti", "1b", 0.3678, 0.5, 0.1224], ["Ti", "1b", 0.6268, 0.5, 0.8768], ["Ti", "1b", 0.8684, 0.5, 0.6208], ["Rh", "1a", 0.2417, 0, 0.9986], ["Rh", "1a", 0.4967, 0, 0.7472], ["Rh", "1a", 0.7386, 0, 0.4892], ["Rh", "1a", 0.9984, 0, 0.2416], ["Rh", "1b", 0.1186, 0.5, 0.6287], ["Rh", "1b", 0.3684, 0.5, 0.3623], ["Rh", "1b", 0.6286, 0.5, 0.1279], ["Rh", "1b", 0.8779, 0.5, 0.8781], ["Sb", "1a", 0.4963, 0, 0.9988], ["Sb", "1a", 0.7474, 0, 0.7461], ["Sb", "1a", 0.9955, 0, 0.4949], ["Sb", "1b", 0.3691, 0.5, 0.6189], ["As", "1a", 0.2455, 0, 0.2447], ["As", "1b", 0.1212, 0.5, 0.8745], ["As", "1b", 0.6196, 0.5, 0.3692], ["As", "1b", 0.8733, 0.5, 0.1222]], "relaxed_in": "r²SCAN", "starting_structure": "a calculated one from the Open Quantum Materials Database"}, "ground_state": {"method": "r²SCAN", "program": "our DFT code", "energy_above_hull_meV_per_atom": 18, "magnetic_order": "none"}, "notes_on_the_results": {"notes": ["Charges from +2 to −2 were calculated, in a supercell of 72 atoms whose images lie 10.4 Å apart. There, at one mean-value k-point, away from Γ, VASP relaxed 17 defect structures with PBEsol, and then, with r²SCAN, the best at each charge that the defect held. A relaxation stops, often at its first step in the second functional, once it is predicted to gain under 4 meV more in the first or 8 meV in the second, and that gain is counted. One that runs out of steps may have up to 50 meV left. The size correction (after Kumagai and Oba) uses a static permittivity of 25 to 26 by axis. Of three sites it is on the one that is lowest at a charge of 0, by 0.03 and 0.04 eV in PBEsol. Its other charges were started only there, and on another site its levels may differ. Of the four sites that As has, only three were calculated.", "VASP then ran DD-RSH-CAM on one of the defect's structures and on the perfect cell, with the atoms held. Those are the states that were stable in r²SCAN or might become so, and the hybrid hasn't tested any other charge. The valence-band top is the perfect cell's highest level, moved by r²SCAN's step from its k-point to the true top, and the gap of 1.4 eV is DD-RSH-CAM's by our DFT code. These values leave out spin–orbit coupling, which narrows the ground state's gap by 0.04 eV. DD-RSH-CAM's share of exact exchange falls from 100% at short range to 6% at long range, which is the inverse of the crystal's electronic permittivity, and is half way between at 0.3 Å. Where a band edge is made of d levels whose shell isn't full, DD-RSH-CAM's gap can be far too wide: by 1 to 3 eV in the monoxides from MnO to NiO (Liu et al., 2020, J. Phys.: Condens. Matter 32, 015502). In our tests it is 0.7 eV too wide in TiO₂, whose shell is empty, and in LiCoO₂, whose cobalt has no moment, it is 6.5 eV where HSE06 gives 4.2.", "The defect is neutral at every Fermi level, with no level found in the gap. No positive state was found to be stable in the gap. No negative state was found to be stable in the gap.", "Counting from the valence-band top, the study from r²SCAN's energies, in HSE06's gap of 1.5 eV, has no level in the gap.", "At a charge of 0, it has 4 Rh at 2.49 Å and 6 Ti at 2.91 to 2.94 Å, where As had 4 Rh at 2.55 Å and 6 Ti at 2.93 to 2.96 Å.", "The remaining notes are on the crystal's structure and ground state.", "Without spin–orbit coupling, a narrow gap in r²SCAN of a compound of Sb, Te, Hg or Tl can be too wide as well as too narrow."], "on_the_method": {"known_error": "This sort of defect wasn't checked systematically, but donors' levels deeper than 0.1 eV were 0.4 eV from measured ones on average, and anion vacancies' 0.2 eV."}}, "run_times": {"this_property": ["Our DFT code, r²SCAN DFPT permittivity and Born charges with their ground state (24 atoms, 60 k-points, further k-points of its own for the field's response): 6.3 min on 16 vCPUs (Intel Xeon).", "Our DFT code, RPA@r²SCAN dielectric matrix at one q-point with its ground state (24 atoms, 2 k-points, 1,788 empty bands, 150 eV screening cutoff): 80 s on 16 vCPUs (Intel Xeon).", "Our DFT code, DD-RSH-CAM single point (24 atoms, 48 k-points): 6.1 min on 32 vCPUs (Intel Xeon).", "Our DFT code, DD-RSH-CAM's screened stand-in single point with band energies (24 atoms, 48 k-points, bands at 3 k-points): 8.3 min on 32 vCPUs (Intel Xeon).", "Our DFT code, r²SCAN single point (24 atoms, 24 k-points): 48 s on 4 vCPUs (Intel Xeon).", "Our DFT code, HSE06 single point with band energies (24 atoms, 48 k-points, bands at 3 k-points): 10 min on 32 vCPUs (Intel Xeon).", "Our DFT code, r²SCAN single point with band energies (24 atoms, 48 k-points, bands at 4 k-points): 10 s on 16 vCPUs (AMD EPYC).", "Our DFT code, r²SCAN DFPT Γ-point phonons, permittivity and Born charges with their ground state (24 atoms, 60 k-points, further k-points of its own for the field's response): 14 min on 16 vCPUs (Intel Xeon).", "pydefect, finite-size charge corrections, 12 runs: 2 to 3 s each on 4 vCPUs (Intel Xeon), summing to 27 s.", "Its runs, timed or not, include those on the perfect crystal, and the semilocal search for the defect's structures."]}}